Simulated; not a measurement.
{"formula": "Ta2NbMn3", "space_group": "P4/mmm", "property": "Bader charges", "method": {"name": "r²SCAN, with Bader's analysis of the density", "program": "our DFT code", "known_error": "In our tests on over 100 crystals, our DFT code's and VASP's mean charges of an element differed by 0.01 e in the median, and by about 0.3 e at most, in perchlorates, where our DFT code's match a calculation with all the electrons."}, "notes": ["A Bader charge is not an oxidation state: in a salt it's usually smaller, and in an alloy it also counts how the atoms share the space.", "Our own script averages the atoms' charges, and gives any maximum of the density on a bond between two like atoms of a non-metal or metalloid to those atoms.", "Electrons between the atoms, as in an electride, count as an atom's unless the density has a maximum there.", "The values leave out spin–orbit coupling."], "structure": {"cell": {"a": 3.046, "c": 9.148}, "sites": [["Ta", "2g", 0, 0, 0.3335], ["Nb", "1a", 0, 0, 0], ["Mn", "1d", 0.5, 0.5, 0.5], ["Mn", "2h", 0.5, 0.5, 0.1671]], "relaxed_in": "r²SCAN", "starting_structure": "a calculated one from the Alexandria database"}, "values": {"mean_charges_e": {"Ta": 0.73, "Nb": 0.76, "Mn": -0.74}, "mean_basin_volumes_Å3": {"Ta": 14.6, "Nb": 14.1, "Mn": 13.9}}, "ground_state": {"method": "r²SCAN", "program": "our DFT code", "energy_above_hull_meV_per_atom": 17, "magnetic_order": "none"}, "run_times": {"this_property": ["Our DFT code, r²SCAN single point with Bader charges (6 atoms, 1,014 k-points): 24 s on 4 vCPUs (AMD EPYC)."]}}